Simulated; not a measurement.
{"step": "acac* → CH3C(O)CHC(CH2)O* + H*", "abbreviations": {"acac": "acetylacetonate, C5H7O2"}, "face": "Rh(211)", "about": "Part of a network of reactions for the thermal atomic layer deposition of Rh on itself. The slab was cut from the crystal at rev-vdW-DF2's lattice (a = 3.811 Å), and is 8.4 Å thick, with its lowest 50% of atoms held. It has (111) terraces three atoms wide, between (100) steps. In rev-vdW-DF2's tests of this slab with Cl, CO and an adatom, a finer k-mesh than the energies' moved an energy of adsorption by up to 0.02 eV (1.3%), a wider cell (where the site was the same) by 0.006 eV (0.4%), and more held layers by 0.03 eV (1.7%), where the percentages are of those energies' mean size. The clean slab has no moment in rev-vdW-DF2, but r²SCAN+rVV10 has a magnetic state that is 2 meV an atom lower, which isn't used.", "method": "Plane-wave PAW DFT in our DFT code. rev-vdW-DF2 made the structures and vibrations, from starts that learned potentials proposed, and r²SCAN+rVV10, optB88-vdW and RPBE are single points on those structures. optB88-vdW is close kin to rev-vdW-DF2, so their agreement shows little, and RPBE has no dispersion, so it binds large fragments too weakly. A star marks what is adsorbed. Each fragment is alone in its cell on a clean face, where a film that grows is crowded and rough. Energies are electronic, with no zero-point energy unless they say so. The slab is Rh72, with its lowest 36 atoms held, in a cell of 1.07 nm² by 25 Å, with a dipole correction. Its k-mesh is 2×2 shifted for structures and 3×3 for energies, which are extrapolated from a Gaussian smearing of 0.2 eV. Each energy had a search for lower electronic states. rev-vdW-DF2's also tested for a magnet, and the other methods have spin only where it found one. Wavenumbers are with the slab held still, so by the reduced mass the stretch of a bond to one of its atoms is too low, by up to about half where that atom is much the lighter. Reactants and products are each at their lowest found, and apart, from runs that aren't among those timed here. Atoms count as bonded within 1.22 times the sum of their covalent radii plus 0.1 Å, and hollows of different stacking aren't told apart.", "search": "The learned potential PET-MAD began 18 scans and 40 guesses with the bonds half made, and refined the lowest, which it also tried at 24 other places. Another learned potential climbed from 32 copies of the lowest tops. DFT tried 4 of the lowest paths, and a lower one may exist. Moves between sites and conformers are taken to be faster than the step. One calculator jumped between all these structures, which is the likely cause of any warning on its trajectory's energy.", "known_errors": ["Against 15 barriers of small molecules on Ru, Rh, Ir and NiAl, derived from measurements (three are those of functionals that match molecular beams, one of them RPBE), the mean absolute error was 0.41 eV (46% of the mean size) in rev-vdW-DF2, 0.50 (55%) in r²SCAN+rVV10, 0.35 (39%) in optB88-vdW and 0.16 (18%) in RPBE. On average rev-vdW-DF2 put the 7 from the gas 0.56 eV (77%) too low, the 5 splittings on the surface 0.29 eV (31%) too low and the 3 recombinations 0.28 eV (22%) too high. In rev-vdW-DF2, 29 differences between them of over 0.2 eV (0.87 on average) were 58% off, and 86% had the right sign. So rev-vdW-DF2 missed our pass mark (0.2 eV and 25%, with differences under 50% off and 85% right in sign). RPBE met it. Trends between faces are barely tested. No measured case had a halogen, a precursor or a large ligand, or was on Mo or a silicide.", "A random 162 steps were searched again on PET-MAD alone, about three times as hard and from another seed. In rev-vdW-DF2 its top was over 0.1 eV lower (about 14% of a typical barrier) in 24, and that much higher in 11. Only 10 of the lower ones were converged saddles that lead to the products, and those were at most 0.5 eV lower.", "As a test of the program alone, VASP made r²SCAN+rVV10 single points on the same structures for 1099 steps of smaller fragments without spin. Its barriers differed from our DFT code's by a mean 0.004 eV (0.6% of their mean size), and by at most 0.03."], "outcome": "The top is a saddle that was converged on DFT's forces, with a negative curvature along its mode. DFT relaxations from its two sides gave the structures before and after it. Those could stop at 0.05 eV/Å, so either may be a shelf and no true minimum.", "top_above_the_reactants_eV": {"rev-vdW-DF2": 0.56, "r²SCAN+rVV10": 0.52, "optB88-vdW": 0.68, "RPBE": 0.82, "range": "0.30 eV, 47% of their mean size (0.16 eV without RPBE)"}, "reaction_energy_eV": {"rev-vdW-DF2": -0.22, "r²SCAN+rVV10": -0.31, "optB88-vdW": -0.15, "RPBE": 0.04, "range": "0.35 eV, 194% of their mean size (0.16 eV without RPBE)", "signs": "differ, but only by RPBE's"}, "rates": {"about": "By transition-state theory, at kT/h over the highest in free energy of the top and the two sides, with no tunnelling, diffusion or count of equivalent paths. Where two fragments meet, a constant is per site, and is to be multiplied by both coverages. The adsorbate's atoms vibrate harmonically on a rigid slab, with imaginary modes and those under 50 cm⁻¹ raised to that, which understates the entropy of what is loosely bound.", "°C": [200, 300, 400], "forward": {"rev-vdW-DF2_zero_point_change_to_the_top_eV": -0.15, "rev-vdW-DF2_prefactor_over_the_top_at_300_°C_per_s": "1.2e+12", "log10_rate_constant_per_s": {"rev-vdW-DF2": [7.7, 8.5, 9.0], "r²SCAN+rVV10": [8.1, 8.8, 9.3], "optB88-vdW": [6.4, 7.4, 8.2], "RPBE": [4.9, 6.2, 7.1], "range": [3.2, 2.6, 2.2], "range_without_RPBE": [1.7, 1.4, 1.1]}}, "backward": {"rev-vdW-DF2_zero_point_change_to_the_top_eV": -0.02, "rev-vdW-DF2_prefactor_over_the_top_at_300_°C_per_s": "1.2e+13", "log10_rate_constant_per_s": {"rev-vdW-DF2": [5.0, 6.4, 7.4], "r²SCAN+rVV10": [4.4, 5.9, 7.0], "optB88-vdW": [4.5, 6.0, 7.1], "RPBE": [5.0, 6.4, 7.5], "range": [0.6, 0.5, 0.5], "range_without_RPBE": [0.6, 0.5, 0.4]}}}, "in_rev-vdW-DF2": {"apart": {"acac*": "O to 1 Rh (×2); C to 1 Rh (×2)", "CH3C(O)CHC(CH2)O*": "C to 1 Rh (×4); O to 1 Rh (×2)", "H*": "H to 2 Rh"}, "along_the_path": {"before": {"eV_against_the_top_on_the_structures_mesh": -0.53, "parting_C1–H3_Å": 1.1, "bonded": "O to 1 Rh (×2); C to 1 Rh (×2)"}, "top": {"eV_against_the_top_on_the_structures_mesh": 0.0, "parting_C1–H3_Å": 1.45, "bonded": "C to 1 Rh (×3); H to 1 Rh; O to 1 Rh (×2)"}, "after": {"eV_against_the_top_on_the_structures_mesh": -0.58, "parting_C1–H3_Å": 2.47, "bonded": "C to 1 Rh (×4); H to 3 Rh; O to 1 Rh (×2)"}}, "at_the_top": {"bonds_to_the_slab_Å": {"C1–Rh(s)": [2.28], "H3–Rh(s)": [1.67], "O6–Rh(s)": [2.06], "C7–Rh(s)": [2.13], "C9–Rh(s)": [2.22], "O14–Rh(s)": [2.03]}, "own_bonds_Å": {"C1–C5": 1.48, "C5–O6": 1.31, "C5–C7": 1.45, "C7–C9": 1.45, "C9–C10": 1.5, "C9–O14": 1.33}, "bader_charge_e": -0.61, "bader_charges_e": {"C1": -0.12, "C5": 0.7, "O6": -1.05, "C7": -0.11, "C9": 0.61, "C10": 0.02, "O14": -1.0}, "work_function_eV": {"clean": 5.15, "with_it": 4.83}, "d_band_centre_of_the_bonded_atoms_when_clean_eV": -1.66, "largest_move_of_a_slab_atom_Å": 0.19, "wavenumbers_cm-1": "862i 54 91 122 142 165 206 255 278 309 339 372 390 430 475 545 589 658 783 850 879 917 980 989 1054 1080 1136 1208 1271 1321 1344 1365 1401 1419 1422 1674 2925 2987 2988 3013 3058 3067", "structure_Å": "C1 0.00 0.00 1.67; H2 0.20 -1.03 1.98; H3 -0.73 -0.32 0.45; H4 -0.92 0.41 2.10; C5 1.14 0.93 1.83; O6 0.90 2.21 1.98; C7 2.47 0.35 1.92; H8 2.51 -0.74 1.96; C9 3.76 1.01 2.06; C10 3.99 2.36 2.67; H11 3.07 2.97 2.65; H12 4.80 2.88 2.14; H13 4.31 2.22 3.72; O14 4.83 0.22 1.97; Rh(s) 0.45 0.33 -0.54; Rh(s) 0.84 2.95 0.06; Rh(s) 2.97 1.13 -0.01; Rh(s) 5.04 -0.52 0.09"}}, "run_times": ["a search for a fragment's poses with the learned potential PET-MAD (86 atoms): 1,027 s on 16 vCPUs (Intel Xeon).", "a search for a step's saddles with the learned potential PET-MAD (86 atoms): 1,681 s on 16 vCPUs (Intel Xeon).", "rev-vdW-DF2 search for a saddle and its ends in our DFT code, with the learned potential PET-MAD choosing the steps, 2 runs (86 atoms): 881 to 1,247 s each on 16 vCPUs (Intel Xeon).", "rev-vdW-DF2 relaxation of a slab in our DFT code (72 atoms): 34 s on 16 vCPUs (AMD EPYC).", "rev-vdW-DF2 single point on a slab in our DFT code, with a search for lower electronic states, 3 runs (72 to 86 atoms): 25 to 835 s each on 16 vCPUs (AMD EPYC).", "r²SCAN+rVV10 single point on a slab in our DFT code, with a search for lower electronic states, 2 runs (72 to 86 atoms): 122 to 174 s each on 16 vCPUs (AMD EPYC).", "optB88-vdW single point on a slab in our DFT code, with a search for lower electronic states, 2 runs (72 to 86 atoms): 38 to 180 s each on 16 vCPUs (AMD EPYC, Intel Xeon).", "RPBE single point on a slab in our DFT code, with a search for lower electronic states, 2 runs (72 to 86 atoms): 29 to 43 s each on 16 vCPUs (AMD EPYC).", "searches for saddles and their ends with a learned potential, and not DFT (86 atoms): 11 s on one shared H100.", "rev-vdW-DF2 force constants of an adsorbate by finite differences in our DFT code, 3 runs (86 atoms): 844 to 872 s each on 16 vCPUs (Intel Xeon)."]}